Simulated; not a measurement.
{"formula": "Cs4TlSbCl12", "space_group": "I4_1/amd", "property": "spin–orbit splittings at the band edges", "method": {"name": "r²SCAN with spin–orbit coupling", "program": "dft", "known_error": "In our tests on 11 semiconductors with no atom heavier than tellurium, r²SCAN's split-off energies were typically 5% under the measured ones (in Carrier and Wei, arXiv:cond-mat/0403409), while its gaps are usually too narrow, and its spin splittings have had only one test against measurement (Sakano et al., arXiv:1205.3005)."}, "notes": ["The bands, and so the gap, were made self-consistent with spin–orbit coupling, with no atom moved.", "The crystal has an inversion, which with time reversal keeps every level twofold, so no band's spins are split.", "The remaining notes are on the crystal's structure and ground state.", "The gap of a halide in r²SCAN+rVV10 is typically 25 to 35% too narrow, by our tests."], "caution": "The crystal's structure or ground state is in some doubt; see the notes after the results.", "structure": {"origin_choice": 2, "cell": {"a": 10.295, "c": 20.681}, "sites": [["Cs", "16f", 0.2282, 0, 0], ["Tl", "4a", 0, 0.75, 0.125], ["Sb", "4b", 0, 0.25, 0.375], ["Cl", "8e", 0, 0.25, 0.2591], ["Cl", "8e", 0, 0.25, 0.7494], ["Cl", "16h", 0, -0.0036, 0.871], ["Cl", "16h", 0, 0.0173, 0.3762]], "relaxed_in": "r²SCAN+rVV10", "starting_structure": "a calculated one from the Materials Project"}, "values": {"r²SCAN_gap_without_the_coupling_eV": 1.21, "r²SCAN_gap_with_the_coupling_eV": 1.2, "valence_top_at": "Γ", "conduction_bottom_at": "Γ", "valence_spin_splitting_meV": 0, "valence_spin_splitting_coefficient_α_eV_Å": 0, "conduction_spin_splitting_meV": 0, "conduction_spin_splitting_coefficient_α_eV_Å": 0}, "ground_state": {"method": "r²SCAN+rVV10", "program": "dft", "energy_above_hull_meV_per_atom": 0, "magnetic_order": "none"}, "notes_on_the_results": {"notes": ["Without the coupling, neither edge is a threefold level that lies clear of the other bands, so no split-off energy is given.", "The remaining notes are on the crystal's structure and ground state.", "Learned potentials relaxed some other structures of this formula and put them higher, and DFT didn't calculate them, so one may still be lower."]}, "run_times": {"this_property": ["r²SCAN single point (36 atoms, 16 k-points): 24 s on 4 vCPUs (AMD EPYC).", "r²SCAN single point (36 atoms, 36 k-points): 10 s on 16 vCPUs (AMD EPYC).", "r²SCAN single point with band energies, 2 runs (36 atoms, 16 k-points): 12 s (bands at 3 k-points) and 25 s (bands at 31 k-points) on 16 vCPUs (AMD EPYC).", "r²SCAN+SOC single point with band energies (36 atoms, 16 k-points, with a search for the band edges over many further k-points): 45 s on 16 vCPUs (AMD EPYC).", "Together these used 26 vCPU-minutes."]}}